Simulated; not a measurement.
{"formula": "LiCeSnBr6", "space_group": "P-31c", "property": "magnetic ground state among collinear orders", "method": {"name": "r²SCAN+U (U = 1 eV on Ce)", "program": "dft", "known_error": "On oxides and halides of Ce and uranium we have tested it on only two measured magnets, which are too few to give its error."}, "notes": ["The moments are spins alone, and a site's is that within a sphere whose radius is about 0.4 of its atom's shortest bond.", "The values with spin–orbit coupling rest on a further run, with no atom moved and the spins started along c. All the others leave it out. A small change in Ce's spin doesn't show that the coupling matters little.", "The electrons with a U may settle in several states, and this is the lowest that a search found in this cell. The moment on Ce is the spin alone, without the orbital moment, which opposes the spin and is usually larger.", "In our tests on UO₂, CeO₂ and CeF₃, the gap in r²SCAN+U was about 1 to 3 eV too narrow (against the measured gaps in Chen and Kaltsoyannis, J. Phys. Chem. C 126, 11426, 2022; Lukens et al., Chemical Science, 2023; and Itoh et al., Journal of Luminescence, 2009)."], "caution": "Some of these results are doubtful; see the notes after them.", "values": {"magnetic_order": "ferromagnetic", "kind_of_order_is_decided_in_this_method": false, "net_moment_μB_per_formula_unit": 1.0, "magnetisation_T": 0.04, "site_moments_μB": {"Ce": 1.01}, "with_spin_orbit": {"sizes_of_spin_moments_μB": {"Ce": 1.0}, "net_spin_moment_μB_per_formula_unit": 0.99}, "without_it_on_the_same_k_points": {"sizes_of_spin_moments_μB": {"Ce": 1.01}, "net_spin_moment_μB_per_formula_unit": 1.0}}, "structure": {"cell": {"a": 7.181, "c": 13.099}, "sites": [["Li", "2c", "1/3", "2/3", 0.25], ["Ce", "2d", "2/3", "1/3", 0.25], ["Sn", "2b", 0, 0, 0], ["Br", "12i", 0.0165, 0.3543, 0.1272]], "relaxed_in": "r²SCAN+U (U = 1 eV on Ce)", "starting_structure": "a calculated one from the Alexandria database"}, "ground_state": {"method": "r²SCAN+U", "program": "dft", "energy_above_hull_meV_per_atom": 41}, "notes_on_the_results": {"notes": ["The magnetic order is undecided, since the lowest states are too close to rank with confidence. One of them has opposed spins and no net moment, and the values are for another. The spins lie 7.2 Å or more apart and hardly couple, so they would be paramagnetic at all but the lowest temperatures.", "This is the lowest state found from seven collinear starts. With the full k-points, and relaxed only where that promised a gain, the best other state, in which the share of Ce–Ce pairs that are opposed is none at 7.18 Å and all at 7.75 Å, lies within 0.1 meV per Ce of it."]}}